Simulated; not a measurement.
{"formula": "WO3N2H4", "space_group": "P3_221", "property": "spin–orbit splittings at the band edges", "method": {"name": "r²SCAN with spin–orbit coupling", "program": "dft", "known_error": "In our tests on 11 semiconductors with no atom heavier than tellurium, r²SCAN's split-off energies were typically 5% under the measured ones (in Carrier and Wei, arXiv:cond-mat/0403409), while its gaps are usually too narrow, and its spin splittings have had only one test against measurement (Sakano et al., arXiv:1205.3005)."}, "notes": ["The bands, and so the gap, were made self-consistent with spin–orbit coupling, with no atom moved.", "Coordinates of k are in the reciprocal axes of the conventional cell.", "The remaining notes are on the crystal's structure and ground state.", "In our tests on oxides, the gap in r²SCAN with a U missed measured ones by 0.5 eV on average, and was about as often too wide as too narrow.", "With spin–orbit coupling a gap in r²SCAN+U+rVV10 is usually too narrow, so it needn't be nearer the real one than the gap without."], "structure": {"cell": {"a": 5.749, "c": 9.195}, "sites": [["W", "3a", 0.1915, 0, "2/3"], ["O", "3b", 0.7995, 0, "1/6"], ["O", "6c", 0.2378, 0.4936, 0.2527], ["N", "6c", 0.006, 0.2567, 0.7547], ["H", "6c", 0.1242, 0.4512, 0.7199], ["H", "6c", 0.184, 0.3883, 0.9457]], "relaxed_in": "r²SCAN+U+rVV10 (U = 3 eV on W)", "starting_structure": "a measured one from the Crystallography Open Database"}, "values": {"r²SCAN_gap_without_the_coupling_eV": 3.61, "r²SCAN_gap_with_the_coupling_eV": 3.47, "valence_top_at": "near k = (0, 0, 0.08)", "conduction_bottom_at": "near k = (0.33, 0.33, 0.25)", "valence_spin_splitting_meV": 11, "valence_spin_splitting_coefficient_α_eV_Å": 0.09, "conduction_spin_splitting_meV": 240}, "ground_state": {"method": "r²SCAN+U+rVV10", "program": "dft", "energy_above_hull_meV_per_atom": 101, "magnetic_order": "none"}, "notes_on_the_results": {"notes": ["Without the coupling, the valence edge at Γ has three levels within 281 meV. With it, the second pair of levels there lies 268 meV lower than the first, and the third 292 meV lower. The closest fit to one threefold level has a split-off energy of 34 meV. That doesn't count as a value, since unrelated levels can fit so small an energy by chance.", "Without the coupling, the conduction edge isn't a threefold level that lies clear of the other bands, so it gets no split-off energy.", "Spins at the valence edge: the band's two branches lie 11 meV apart. The edge lies 0.057 Å⁻¹ from Γ, where time reversal makes them meet, and under 1 meV higher than the band there. Near Γ they part by 2αk, with a linear coefficient α of 0.09 eV Å along [0 0 1] and next to nothing across it. The spins keep mostly to one axis, along [0 0 1]. Their component along it makes up 98% of their squared length, with each direction of k weighted by its splitting squared. Rashba's pattern makes up 0% of the spins' squared length, with the same weights.", "Spins at the conduction edge: the band's two branches lie 236 meV apart, with their spins along [0 0 1]. The edge is a valley away from the k-points at which time reversal makes them meet, so it has no linear coefficient. Of such points the band comes nearest to the edge at M, 151 meV higher, near which its branches part by 2αk, with α of 1.58 eV Å roughly along [0 0 1] and next to nothing across it."]}, "run_times": {"this_property": ["r²SCAN single point (30 atoms, 48 k-points): 12 s on 4 vCPUs (AMD EPYC).", "r²SCAN single point (30 atoms, 196 k-points): 10 s on 16 vCPUs (AMD EPYC).", "r²SCAN single point with band energies, 3 runs (30 atoms, 48 k-points): from 8 s (bands at 41 k-points) to 15 s (bands at 61 k-points) on 16 vCPUs (AMD EPYC), summing to 35 s.", "r²SCAN+SOC single point with band energies (30 atoms, 48 k-points, with a search for the band edges over many further k-points): 37 s on 16 vCPUs (AMD EPYC).", "Together these used 23 vCPU-minutes."]}}